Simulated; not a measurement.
{"formula": "YbMn4Cm3O12", "space_group": "Pm", "property": "a calculation that gave no result", "of": {"calculation": "a sum over the Fermi surface"}, "method": {"name": "a sum over the Fermi surface, for the crystal as relaxed in r²SCAN+U (U = 1.7 eV on Mn)", "program": "dft"}, "notes": ["The remaining notes are on the crystal's structure and ground state.", "Nearly all the compounds of Cm from which the hull is built are copies of like elements' compounds, so a missing competing phase is likelier than usual.", "r²SCAN binds trivalent Yb too weakly, by about 0.6 eV for each Yb atom beyond its usual error, and divalent YbCl₂ by 0.4, in our tests against measurement. It also puts Yb's filled 4f levels too high, which narrows the gap of a compound of divalent Yb or closes it.", "r²SCAN+U can choose the wrong magnetic order, or give one to a crystal that really has none."], "caution": "The crystal's structure or ground state is in some doubt; see the notes after the results.", "structure": {"cell": {"a": 5.353, "b": 7.516, "c": 5.816, "beta": 89.93}, "sites": [["Yb", "1a", -0.0082, 0, -0.0253], ["Mn", "2c", 0.0121, 0.2483, 0.5552], ["Mn", "2c", 0.5104, 0.2465, 0.0524], ["Cm", "1a", 0.5275, 0, 0.4782], ["Cm", "1b", 0.0274, 0.5, 0.1268], ["Cm", "1b", 0.494, 0.5, 0.6301], ["O", "1a", 0.1088, 0, 0.5911], ["O", "1a", 0.3968, 0, 0.0814], ["O", "1b", 0.6055, 0.5, 0.0319], ["O", "1b", 0.9144, 0.5, 0.527], ["O", "2c", 0.2203, 0.2972, 0.8701], ["O", "2c", 0.304, 0.297, 0.3728], ["O", "2c", 0.723, 0.1999, 0.7403], ["O", "2c", 0.8062, 0.194, 0.2284]], "relaxed_in": "r²SCAN+U (U = 1.7 eV on Mn)", "starting_structure": "a guess, made by putting other elements into another crystal's structure, with its cell estimated from like compounds, by learned potentials and a fit to DFT's volumes"}, "ground_state": {"method": "r²SCAN+U", "program": "dft", "energy_above_hull_meV_per_atom": 11, "magnetic_order": "ferrimagnetic", "kind_of_order_is_decided_in_this_method": false}, "notes_on_the_results": {"notes": ["The sums over the Fermi surface didn't settle. Its pockets are too small for the densest k-meshes that were used.", "The remaining notes are on the crystal's structure and ground state.", "The crystal comes out as a metal with its U, which suits insulators: a U favours moments, and an order of charges or orbitals that would open a gap can be missed.", "A further run with spin–orbit coupling ended with markedly other moments than the ground state's, which may or may not be the coupling's doing."]}, "run_times": {"this_calculation": ["r²SCAN+U single point with band energies, 58 runs (20 atoms, 392 k-points, spin-polarised): from 8.4 min (bands at 389 k-points) to 37 min (bands at 390 k-points) on 16 vCPUs, summing to 17 h.", "BoltzTraP2, band interpolation and Boltzmann transport, 4 runs (20 atoms, 6 bands): from 2 s (100 irreducible k-points) to 16 s (1,775 irreducible k-points) on 4 vCPUs (AMD EPYC), summing to 25 s.", "BoltzTraP2, band interpolation and Boltzmann transport, 2 runs (20 atoms, 6 bands): 49 s (4,914 irreducible k-points) and 10 min (14,013 irreducible k-points) on 32 vCPUs (AMD EPYC).", "Together these used 274 vCPU-hours."]}}